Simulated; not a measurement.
{"fragment": "OH", "formula": "HO", "covered_by": "(EtCp)*, 4 in the cell, or 2.3 a nm²", "abbreviations": {"EtCp": "ethylcyclopentadienyl, C7H9"}, "face": "Mo(110)", "about": "Part of a network of reactions for the thermal atomic layer deposition of Mo on itself. The slab was cut from the crystal at rev-vdW-DF2's lattice (a = 3.149 Å), and is 6.7 Å thick, with its lowest 50% of atoms held. In rev-vdW-DF2's tests of this slab with Cl, CO and an adatom, a finer k-mesh than the energies' moved an energy of adsorption by up to 0.03 eV (1.5%), a wider cell (where the site was the same) by 0.02 eV (0.8%), and more held layers by 0.02 eV (0.9%), where the percentages are of those energies' mean size. ", "method": "Plane-wave PAW DFT in our DFT code. rev-vdW-DF2 made the structures and vibrations, from starts that learned potentials proposed, and r²SCAN+rVV10, optB88-vdW and RPBE are single points on those structures. optB88-vdW is close kin to rev-vdW-DF2, so their agreement shows little. RPBE has no dispersion, so it binds large fragments too weakly, to the slab and to each other. A star marks what is adsorbed. Energies are electronic, with no zero-point energy unless they say so. PET-MAD ran with D3 dispersion. The slab is Mo100, with its lowest 50 atoms held, in a cell of 1.75 nm² by 25 Å, with a dipole correction. Its k-mesh is 2×2 shifted for structures and 3×3 for energies, which are extrapolated from a Gaussian smearing of 0.2 eV. Each energy had a search for lower electronic states. rev-vdW-DF2's also tested for a magnet, and the other methods have spin only where it found one. In a bond or a structure the slab's atoms are marked (s) and the layer's (l), and z is from the slab's highest atom under the layer alone. Atoms count as bonded within 1.22 times the sum of their covalent radii plus 0.1 Å, and hollows of different stacking aren't told apart. Wavenumbers are with the slab held still, so by the reduced mass the stretch of a bond to one of its atoms is too low, by up to about half where that atom is much the lighter. The layer is held still too, so the stretch of a heavy atom's bond to one of its light atoms can be several times too low. The layer's copies are spectators, and whatever the equation names is added to them. Every structure has that same count, which stay whole on the slab but are arranged anew, and its energy is taken against the layer alone, as its own search arranged it, which needn't be the lowest way. What is added can squeeze the spectators into the rest of a small cell, which can cost more than on a wide face at this coverage. Only a metal atom that is added, bare or in a complex, may bond to spectators, and not if one of its ligands is their like. Any other bond to one counts as another species, and so as another step. Whether such a layer would form, or last at a process's temperature, isn't tested here.", "the_layer_alone_in_rev-vdW-DF2": {"copies_by_their_bonds": {"C to 1 Mo; C to 2 Mo (×4)": 3, "C to 1 Mo (×2); C to 2 Mo; C to 3 Mo (×2)": 1}}, "known_errors": ["Against 9 binding energies of H, O and small molecules on Ru, Rh and Ir, derived from measurements, the mean absolute error was 0.33 eV (29% of the mean size) in rev-vdW-DF2, 0.49 (43%) in r²SCAN+rVV10, 0.33 (29%) in optB88-vdW and 0.29 (25%) in RPBE. In rev-vdW-DF2, all of them were too strong. RPBE's error is mostly that of NH₃ and two alkanes, which it binds too weakly or not at all. In rev-vdW-DF2, 7 differences between them of over 0.2 eV (0.61 on average) were 25% off, and 100% had the right sign. So rev-vdW-DF2 missed our pass mark (0.2 eV and 25%, with differences under 50% off and 85% right in sign). Trends between faces are barely tested. No measured case had a halogen, a precursor or a large ligand, or was on Mo or a compound.", "That check is of clean faces. Among spectators only two values were checked, water's binding among O on Ru and CO's barrier to burning among O on Rh (with 0.44 of a layer, against the measured 0.5), and the mean absolute error was 0.18 eV (20% of the mean size) in rev-vdW-DF2, 0.33 (37%) in r²SCAN+rVV10, 0.18 (21%) in optB88-vdW and 0.27 (30%) in RPBE. These are too few for a pass.", "A lower arrangement may exist. A fragment that is no step's reactant has seldom had such a start.", "Of 161 random states and tops on covered faces, a search twice as long from another seed found one lower by over 0.1 eV for 29 (18%), by 1.12 eV at most, and only a higher one for 25. It found one for 1 of the 2 that had none.", "In 14 random cases with no spin in the narrower cells, VASP's r²SCAN+rVV10 gave the saddles' heights over their two ends within 0.008 eV of this program's on average (1.0% of their mean size), and 0.04 eV at worst."], "search": "The learned potential PET-MAD relaxed 73 starts, and then 32 changes to the lowest. Some were set aside, as a spectator broke up (3 starts). Another learned potential relaxed the lowest again. DFT relaxed 4 of the proposed structures.", "reaction": "H2O(g) → OH* + 0.5 H2(g)", "its_energy_eV": {"covered": {"rev-vdW-DF2": -1.18, "r²SCAN+rVV10": -1.32, "optB88-vdW": -1.24, "RPBE": -0.5, "range": "0.82 eV, 77% of their mean size (0.14 eV without RPBE)", "signs": "agree"}, "clean": {"rev-vdW-DF2": -1.41, "r²SCAN+rVV10": -1.56, "optB88-vdW": -1.47, "RPBE": -0.88}}, "rise_from_the_clean_face_eV": {"rev-vdW-DF2": 0.23, "r²SCAN+rVV10": 0.24, "optB88-vdW": 0.22, "RPBE": 0.38, "range": "0.16 eV, 60% of their mean size (0.02 eV without RPBE)", "signs": "agree"}, "in_rev-vdW-DF2": {"bonded": "O to 3 Mo", "bonded_on_the_clean_face": "O to 3 Mo", "bonds_to_the_slab_Å": {"O1–Mo(s)": [2.14, 2.24, 2.24]}, "own_bonds_Å": {"O1–H2": 0.98}, "bader_charge_e": -0.65, "bader_charges_e": {"O1": -1.18, "H2": 0.53}, "work_function_eV": {"the_layer_alone": 3.34, "with_it": 3.26}, "wavenumbers_cm-1": "243 325 409 610 634 3468", "to_the_nearest_spectators_Å": ["O1–C(l) 2.91", "H2–H(l) 2.95", "O1–C(l) 2.96"], "structure_Å": "O1 0.00 0.00 1.35; H2 -0.02 0.06 2.33; Mo(s) -0.30 -1.64 -0.14; Mo(s) -1.37 0.97 0.03; Mo(s) 1.52 0.94 0.00; C(l) -2.67 0.93 2.01; H(l) -1.82 -2.22 2.86; C(l) 2.69 1.07 1.96"}, "notes": ["Some of the clean face's values are from a cell of another width."], "run_times": ["a search for a fragment's layers with the learned potential PET-MAD (244 atoms): 8,285 s on 16 vCPUs (AMD EPYC).", "anneals by molecular dynamics, and relaxations with a learned potential, and not DFT (164 atoms): 132 s on one shared H100.", "relaxations with a learned potential, and not DFT, 2 runs (164 to 166 atoms): 2 s each on one shared H100.", "rev-vdW-DF2 relaxation of a slab in our DFT code, 8 runs (164 to 166 atoms): 325 to 925 s each on 16 vCPUs (AMD EPYC, Intel Xeon).", "a run of our DFT code that needed more memory, 3 runs (164 to 166 atoms): 338 to 978 s each on 16 vCPUs (AMD EPYC, Intel Xeon).", "rev-vdW-DF2 single point on a slab in our DFT code, with a search for lower electronic states, 3 runs (164 to 166 atoms): 249 to 356 s each on 32 vCPUs (AMD EPYC, Intel Xeon).", "a search for a fragment's poses with the learned potential PET-MAD (102 atoms): 209 s on 16 vCPUs (Intel Xeon).", "a search for a fragment's poses among spectators with the learned potential PET-MAD (166 atoms): 1,337 s on 16 vCPUs (Intel Xeon).", "rev-vdW-DF2 single point on a slab in our DFT code, with a search for lower electronic states, 2 runs (164 atoms): 218 to 1,869 s each on 16 vCPUs (Intel Xeon).", "r²SCAN+rVV10 single point on a slab in our DFT code, with a search for lower electronic states, 2 runs (164 to 166 atoms): 633 to 1,867 s each on 16 vCPUs (Intel Xeon).", "optB88-vdW single point on a slab in our DFT code, with a search for lower electronic states, 2 runs (164 to 166 atoms): 136 to 138 s each on 16 vCPUs (AMD EPYC).", "RPBE single point on a slab in our DFT code, with a search for lower electronic states, 2 runs (164 to 166 atoms): 106 to 348 s each on 16 vCPUs (AMD EPYC, Intel Xeon).", "rev-vdW-DF2 force constants of an adsorbate by finite differences in our DFT code (166 atoms): 951 s on 16 vCPUs (Intel Xeon)."]}